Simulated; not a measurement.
{"formula": "Li2SnS3", "space_group": "C2/c", "property": "Seebeck coefficient against doping and temperature", "of": {"carriers": "holes"}, "method": {"name": "Boltzmann equation at a constant relaxation time, on r²SCAN's bands with spin–orbit coupling", "program": "The DFT code and BoltzTraP2 26.3.1", "known_error": "In our only tests with gaps over 1 eV in r²SCAN, on three oxides and TiCoSb, whose gaps reach 2.2 eV, it fell short of all 14 measured coefficients, typically by a third. Our checks add no k-points between the lines that a note describes, so a value can occasionally be off by several times what they show, above all where many bands cross near an edge, as in a supercell."}, "notes": ["Each mass is that of one parabolic band with as many holes and the same conductivity or Seebeck coefficient.", "The values without an axis are for grains of all orientations side by side. In so low a symmetry the axes are the conductivity's principal ones, which are found anew at each doping and temperature.", "While one sign of carrier conducts, the coefficient depends on how the relaxation time changes with energy, and not on its length. The second set of values has scattering in proportion to the density of states, which in doped crystals missed measurements by more, nearly always falling short, and sometimes had the wrong sign.", "Doping only moves the Fermi level in the static crystal's bands, which is crude at 10²¹ per cm³. Phonon drag and polarons are left out, and whether the crystal can be so doped or so heated isn't calculated.", "The remaining notes are on the crystal's structure and ground state.", "The crystal lies 8 meV per atom above another structure of this formula, one built by analogy with a form of Li₂SnSe₃, in space group Cc.", "A real form can lie above another if it is made at high pressure or temperature. DFT can also misrank two forms, as r²SCAN puts rutile above anatase, and hcp Co above bcc.", "The gap in r²SCAN is typically 20 to 30% too narrow, by our tests."], "caution": "Some of these results are doubtful; see the notes after them.", "values": {"net_doping_per_cm3": [1e+18, 1e+19, 1e+20, 1e+21], "seebeck_coefficient_microvolt_per_K": {"300 K": [705, 506, 311, 128], "600 K": [782, 584, 386, 193], "900 K": [828, 629, 431, 236]}, "seebeck_coefficient_with_scattering_by_density_of_states_microvolt_per_K": {"300 K": [630, 433, 240, 80], "600 K": [735, 537, 340, 155], "900 K": [792, 594, 397, 206]}, "seebeck_coefficient_by_axis_microvolt_per_K": {"best conducting": {"300 K": [696, 498, 303, 123], "600 K": [776, 578, 380, 188], "900 K": [823, 624, 426, 231]}, "second": {"300 K": [700, 502, 306, 121], "600 K": [776, 577, 379, 186], "900 K": [823, 624, 426, 232]}, "third": {"300 K": [734, 536, 339, 149], "600 K": [805, 607, 409, 213], "900 K": [843, 645, 446, 249]}}, "conductivity_over_relaxation_time_1e18_per_ohm_m_s": {"300 K": [0.029, 0.29, 2.8, 24], "600 K": [0.019, 0.19, 1.9, 17], "900 K": [0.015, 0.15, 1.5, 14]}, "conductivity_over_relaxation_time_by_axis_1e18_per_ohm_m_s": {"best conducting": {"300 K": [0.036, 0.36, 3.5, 28], "600 K": [0.023, 0.23, 2.3, 20], "900 K": [0.018, 0.18, 1.8, 16]}, "second": {"300 K": [0.034, 0.34, 3.3, 27], "600 K": [0.022, 0.22, 2.2, 19], "900 K": [0.017, 0.17, 1.7, 15]}, "third": {"300 K": [0.015, 0.15, 1.6, 15], "600 K": [0.013, 0.13, 1.3, 12], "900 K": [0.011, 0.11, 1.1, 11]}}, "undoped_seebeck_coefficient_microvolt_per_K": {"900 K": null}, "undoped_seebeck_coefficient_with_scattering_by_density_of_states_microvolt_per_K": {"900 K": -787}, "undoped_seebeck_coefficient_by_axis_microvolt_per_K": {"best conducting": {"900 K": -430}, "second": {"900 K": null}, "third": {"900 K": 392}}, "undoped_conductivity_over_relaxation_time_1e18_per_ohm_m_s": {"900 K": 0.00021}, "undoped_conductivity_over_relaxation_time_by_axis_1e18_per_ohm_m_s": {"best conducting": {"900 K": 0.00027}, "second": {"900 K": 0.0002}, "third": {"900 K": 0.00017}}, "undoped_carriers_of_each_sign_per_cm3": {"900 K": 6600000000000000.0}, "fermi_level_below_the_valence_band_top_eV": {"300 K": [-0.15, -0.09, -0.02, 0.05], "600 K": [-0.36, -0.24, -0.12, 0.01], "900 K": [-0.59, -0.41, -0.23, -0.04]}, "conductivity_mass_in_electron_masses": {"300 K": [0.99, 0.99, 1.0, 1.2], "600 K": [1.5, 1.5, 1.5, 1.6], "900 K": [1.9, 1.9, 1.9, 2.0]}, "seebeck_mass_in_electron_masses": {"300 K": [5.1, 5.1, 5.1, 4.9], "600 K": [4.7, 4.7, 4.7, 4.5], "900 K": [4.4, 4.4, 4.4, 4.3]}, "highest_power_factor_over_relaxation_time_1e10_W_per_m_K2_s": {"300 K": 42, "600 K": 64, "900 K": 79}, "doping_at_that_power_factor_per_cm3": {"300 K": 6e+20, "600 K": 1e+21, "900 K": 1e+21}, "seebeck_coefficient_at_that_power_factor_microvolt_per_K": {"300 K": 171, "600 K": 193, "900 K": 236}, "gap_of_these_bands_eV": 1.81}, "structure": {"cell": {"a": 6.42, "b": 11.128, "c": 12.447, "beta": 99.88}, "sites": [["Li", "4c", 0.25, 0.25, 0], ["Li", "4e", 0, 0.5827, 0.25], ["Li", "8f", 0.2432, 0.0852, 0.5], ["Sn", "4e", 0, 0.2501, 0.25], ["Sn", "4e", 0, 0.9165, 0.25], ["S", "8f", 0.1119, 0.0828, 0.1306], ["S", "8f", 0.1346, 0.4079, 0.1287], ["S", "8f", 0.1351, 0.2424, 0.6305]], "relaxed_in": "r²SCAN", "starting_structure": "a measured one from the Crystallography Open Database"}, "ground_state": {"method": "r²SCAN", "program": "dft", "energy_above_hull_meV_per_atom": 8, "magnetic_order": "none"}, "notes_on_the_results": {"notes": ["The bands have a gap of 1.81 eV, against a gap of 1.81 eV without spin–orbit coupling.", "The sums count the calculated bands' states within 1.2 eV of the band edges, with BoltzTraP2's limit on the Fermi function's argument (fd._FD_XMAX) set to 60. For the second set, our script finds the mean squared velocity at each energy in bins of 0.005 meV, on up to eight randomly shifted k-meshes.", "BoltzTraP2 interpolated the bands from 3,475 k-points that symmetry leaves distinct, and misses further points near the edges by about 2 meV. The crystal's lattice planes lie up to 12.3 Å apart, so each k-point near a band edge was put on a line of 16 across the zone, at right angles to those planes. As a check, the sums were repeated with lines of half as many, and with a Fourier series that is smoother from one line to the next, each time with other random shifts. That changes the given tables of Seebeck coefficients and conductivities by 3% or less, with a coefficient's size taken as at least 86 μV/K and at most 500. Any that it changes by over 5%, or doesn't give, is null, as is an axis's coefficient wherever its conductivity is. So is any mass or power factor that rests on one, or itself changes by over 10%, or whose best doping isn't settled.", "The undoped values hang on the gap, and the coefficient above all on the assumption that electrons and holes have the same relaxation time. At 900 K they hold only for a perfect crystal, since a real one's defects can outnumber so few carriers. At 300 and 600 K so few carriers cross the gap that they aren't given.", "The highest power factor is sought among the dopings of 10¹⁷ to 10²¹ per cm³ that give the coefficient the carriers' own sign, and leave the Fermi level within 0.5 eV of the gap. At 600 and 900 K it is still rising at one of those limits."]}, "run_times": {"this_property": ["r²SCAN+SOC single point with band energies, 3 runs (24 atoms, 24 k-points): from 22 s (bands at 32 k-points) to 2.4 min (bands at 203 k-points) on 16 vCPUs (Intel Xeon), summing to 4.5 min.", "r²SCAN+SOC single point with band energies, 13 runs (24 atoms, 24 k-points): from 2.0 min to 9.5 min (both of those: bands at 236 k-points) on 16 vCPUs (Intel Xeon), summing to 61 min.", "BoltzTraP2, band interpolation and Boltzmann transport, 3 runs (24 atoms, 20 bands): from 50 s (1,743 irreducible k-points) to 2.1 min (3,475 irreducible k-points) on 4 vCPUs, summing to 4.5 min.", "Together these used 18 vCPU-hours."]}}